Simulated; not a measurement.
{"formula": "Ag2Ga6Al", "space_group": "R3", "property": "relaxed structure and formation energy", "method": {"name": "r²SCAN", "program": "dft", "known_error": "On alloys and other crystals with few anions or none in our tests, it missed measured formation enthalpies by 0.05 eV per atom and volumes by 1.5% on average. Its competing phases and elements may have used any of our builds. Put on one zero, their energies agreed within 0.13 meV per atom in nine of ten, but about one magnetic run in fifty ended in another state."}, "notes": ["A learned potential took the relaxation's first steps, and DFT finished it. No distortion of lower symmetry was looked for, except any that an order of spins or orbitals brings, so the crystal may be unstable against one.", "The hull is built from a list of measured and predicted phases of these elements, in the same method. Most of those were relaxed by a learned potential and then loosely by DFT, which in a few left the potential's cell as it was.", "In our tests the cohesive energies of 22 transition metals missed by 0.4 eV per atom on average, and a compound carries its elements' errors in proportion.", "The states at the Fermi level are averaged over about 0.1 eV.", "A label such as Ag1 counts that element's sites, in the structure's order.", "The formation energy is relative to fcc Ag, α-Ga and fcc Al.", "Our list of phases has no other structure of this formula, so none was compared."], "values": {"formation_energy_eV_per_atom": 0.1, "energy_above_hull_meV_per_atom": 119, "cohesive_energy_eV_per_atom": 2.83, "band_gap_eV": 0.0, "states_at_fermi_level_per_eV_per_atom": 0.33, "unenhanced_sommerfeld_coefficient_mJ_per_K2_per_mol_of_atoms": 0.77, "density_g_per_cm3": 6.77, "volume_Å3_per_atom": 18.01, "magnetic_order": "none", "dimensions_of_bonding": 3, "is_polar": true, "nearest_neighbours_Å": {"Ag–Al": 2.61, "Ag–Ga": 2.67}, "neighbours": {"Ag1": "1 Al at 2.61 Å, 6 Ga (3 at 2.67 and 3 at 2.68 Å) and 1 Ag at 2.79 Å", "Ag2": "9 Ga (3 at 2.73, 3 at 2.74 and 3 at 3.09 Å) and 1 Ag at 2.79 Å", "Ga1": "2 Ag at 2.67 and 2.74 Å, 7 Ga at 2.72 to 3.15 Å and 2 Al at 2.73 and 3.10 Å", "Ga2": "3 Ag (1 at 2.68, 1 at 2.73 and 1 at 3.09 Å), 7 Ga at 2.72 to 3.23 Å and 1 Al at 2.73 Å", "Al": "1 Ag at 2.61 Å and 9 Ga (6 at 2.73 and 3 at 3.10 Å)"}, "lowest_mixture_of_other_formulas": [{"formula": "Ga", "share_of_atoms": 0.667}, {"formula": "Ag3Al", "space_group": "R3", "share_of_atoms": 0.222, "formation_energy_eV_per_atom": -0.064, "structure_is_from": "the Materials Project"}, {"formula": "AgAl", "space_group": "Pmmn", "share_of_atoms": 0.111, "formation_energy_eV_per_atom": -0.043, "structure_is_from": "Alexandria"}], "energy_above_that_mixture_meV_per_atom": 119}, "structure": {"cell": {"a": 7.01, "c": 11.423}, "sites": [["Ag", "3a", 0, 0, 0], ["Ag", "3a", 0, 0, 0.2443], ["Ga", "9b", 0.0209, 0.2696, 0.5936], ["Ga", "9b", 0.0796, 0.6903, 0.0849], ["Al", "3a", 0, 0, 0.7713]], "relaxed_in": "r²SCAN", "before_relaxation": {"source": "a calculated one from the Alexandria database", "space_group": "R3", "cell": {"a": 7.146, "c": 11.506}, "sites": [["Ag", "3a", 0, 0, 0], ["Ag", "3a", 0, 0, 0.2454], ["Ga", "9b", 0.0215, 0.2706, 0.595], ["Ga", "9b", 0.0787, 0.6916, 0.0861], ["Al", "3a", 0, 0, 0.7717]]}}, "notes_on_the_results": {"notes": ["No moments survive from a start with parallel spins."]}, "run_times": {"relaxation_and_ground_state": ["The learned potential PET-MAD, first guess at the structure, which DFT may not use (9 atoms): 13 s on 4 vCPUs (Intel Xeon).", "r²SCAN single point, 3 runs (9 atoms): from 9 s (200 k-points, light settings) to 16 s (200 k-points, spin-polarised, light settings) on 4 vCPUs (Intel Xeon), summing to 37 s.", "r²SCAN single point (9 atoms, 640 k-points): 8 s on 16 vCPUs (Intel Xeon).", "r²SCAN relaxation, 2 runs (9 atoms): 12 s (7×7×7 k-mesh, 6 steps) and 21 s (640 k-points, 5 steps) on 16 vCPUs (Intel Xeon).", "r²SCAN single point with band energies (9 atoms, 7×7×7 k-mesh, bands at 248 k-points): 17 s on 16 vCPUs (Intel Xeon).", "Together these used 19 vCPU-minutes."]}}